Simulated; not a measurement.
{"formula": "Ba3GeSe4", "space_group": "Pm", "property": "effective masses", "method": {"name": "r²SCAN+rVV10 without spin–orbit coupling or phonons, as the bare bands' conductivity masses, averaged over each edge's carriers at 300 K", "program": "The DFT code and BoltzTraP2 26.3.1", "known_error": "In our tests against HSE06 with spin–orbit coupling, r²SCAN's mean masses were 8% off for the electrons of 12 semiconductors and 13% off for the holes of nine, which were mostly too light."}, "notes": ["A carrier's mass is the harmonic mean over directions.", "The distance to the next band is the least at one k-point, among the states within 0.1 eV of the edge.", "Coordinates of k are in the reciprocal axes of the conventional cell.", "The remaining notes are on the crystal's structure and ground state.", "The gap in r²SCAN+rVV10 is typically 20 to 30% too narrow, by our tests."], "caution": "Some of these results are doubtful; see the notes after them.", "structure": {"cell": {"a": 4.621, "b": 4.576, "c": 12.586, "beta": 95.28}, "sites": [["Ba", "1a", 0, 0, 0], ["Ba", "1a", 0.1408, 0, 0.546], ["Ba", "1b", 0.5699, 0.5, 0.2705], ["Ge", "1b", 0.4637, 0.5, 0.7827], ["Se", "1a", 0.0655, 0, 0.2566], ["Se", "1a", 0.7411, 0, 0.7574], ["Se", "1b", 0.5001, 0.5, 0.9887], ["Se", "1b", 0.6296, 0.5, 0.5172]], "relaxed_in": "r²SCAN+rVV10", "starting_structure": "a calculated one from the Open Quantum Materials Database"}, "values": {"electron_mass_mₑ": 0.64, "electron_masses_by_direction_mₑ": {"along b": 0.27, "along a": 1.1, "normal to the ab plane": 31}, "electron_density_of_states_mass_mₑ": 2.1, "effective_density_of_conduction_states_at_300_K_per_cm3": 7.8e+19, "conduction_bottom_at": "near k = (0.5, 0.1, −0.5)", "distance_to_the_next_conduction_band_eV": 1.78, "hole_mass_mₑ": 2.3, "hole_masses_by_direction_mₑ": {"along b": 1.6, "at 15° from a": 2.1, "at 15° from the normal to the ab plane": 5.9}, "hole_density_of_states_mass_mₑ": 3.4, "effective_density_of_valence_states_at_300_K_per_cm3": 1.5e+20, "valence_top_at": "Γ", "distance_to_the_next_valence_band_eV": 0.06}, "ground_state": {"method": "r²SCAN+rVV10", "program": "dft", "energy_above_hull_meV_per_atom": 123, "magnetic_order": "none"}, "notes_on_the_results": {"notes": ["With spin–orbit coupling the valence top is at a point near k = (0, 0, 0.17), so the holes' masses may differ from these."]}, "run_times": {"this_property": ["r²SCAN+rVV10 single point with band energies, 6 runs (8 atoms, 40 k-points): from 8 s (bands at 60 k-points) to 23 s (bands at 320 k-points) on 16 vCPUs (AMD EPYC), summing to 88 s.", "r²SCAN+rVV10 single point with band energies (8 atoms, 40 k-points, bands at 1 k-point): 7 s on 4 vCPUs (AMD EPYC).", "BoltzTraP2, band interpolation and Boltzmann transport (8 atoms, 6 bands, 764 irreducible k-points): 45 s on 4 vCPUs (AMD EPYC).", "Together these used 27 vCPU-minutes."]}}